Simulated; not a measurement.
{"formula": "TlBiS2", "space_group": "R-3m", "property": "electric field gradients and quadrupole couplings", "method": {"name": "r²SCAN+rVV10", "program": "dft", "known_error": "In our tests on 74 crystals, 83 quadrupole couplings of various elements lay typically 10% from the measured ones, and within 25% four times in five, though small ones can be far off."}, "notes": ["The gradients are for atoms at rest. Vzz is the tensor's principal value of largest size. A coupling is the size of eQVzz/h, for the isotope's tabulated quadrupole moment Q (Stone, IAEA, INDC(NDS)-0833, 2021, and for Bi arXiv:2503.19488). The gradients are calculated with harder PAW data than usual, which can change the gradients at elements other than Bi by about a tenth.", "Spin–orbit coupling is left out, which can move the gradients at and beside Tl and Bi. In our tests it moved some heavy elements' by next to nothing, and Bi's in Bi₂Se₃ by over half.", "The remaining notes are on the crystal's structure and ground state.", "The ground state's two gaps alone don't show whether spin–orbit coupling has inverted the bands.", "Without spin–orbit coupling, the gap in r²SCAN+rVV10 of a compound of Pb, Bi or Po can be far wider than the real one, as it is in PbTe and Bi₂Te₃.", "With spin–orbit coupling a gap in r²SCAN+rVV10 is usually too narrow, unless the bands are inverted, so it needn't be nearer the real one than the gap without."], "structure": {"cell": {"a": 4.095, "c": 22.098}, "sites": [["Tl", "3a", 0, 0, 0], ["Bi", "3b", 0, 0, 0.5], ["S", "6c", 0, 0, 0.2376]], "relaxed_in": "r²SCAN+rVV10", "starting_structure": "a measured one from the Crystallography Open Database"}, "values": {"sites": {"Tl": {"Vzz_1e21_V_per_m2": -6.99, "asymmetry": 0.0}, "Bi": {"Vzz_1e21_V_per_m2": 2.45, "asymmetry": 0.0, "Vzz_axis": "along c", "isotope": "209Bi", "quadrupole_coupling_size_MHz": 25.0, "highest_NQR_line_MHz": 4.17}, "S": {"Vzz_1e21_V_per_m2": -0.46, "asymmetry": 0.0, "isotope": "33S", "quadrupole_coupling_size_MHz": 0.775, "highest_NQR_line_MHz": 0.387}}}, "ground_state": {"method": "r²SCAN+rVV10", "program": "dft", "energy_above_hull_meV_per_atom": 0, "magnetic_order": "none"}, "notes_on_the_results": {"notes": ["By Löwdin's projections, Bi's p orbital along the axis of Vzz holds 0.70 electrons, and the two across it 0.73 each on average. These counts move charge from anions to cations, so they compare only between sites with like neighbours, and to about 0.03 electron. In our tests an imbalance of under 0.2 electron followed the gradient poorly."]}, "run_times": {"this_property": ["r²SCAN+rVV10 single point with electric field gradients (4 atoms, 392 k-points, 800 eV cutoff): 8 s on 4 vCPUs (AMD EPYC).", "r²SCAN+rVV10 single point (4 atoms, 392 k-points): 6 s on 4 vCPUs (AMD EPYC).", "Together these used 56 vCPU-seconds."]}}